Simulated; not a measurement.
{"formula": "CaCd2TeO6", "space_group": "P2_1/c", "property": "effective masses", "method": {"name": "r²SCAN without spin–orbit coupling or phonons, as the bare bands' conductivity masses, averaged over each edge's carriers at 300 K", "program": "The DFT code and BoltzTraP2 26.3.1", "known_error": "We have no test on bands as narrow as its holes', whose masses depend strongly on the functional, and whose real carriers often hop as small polarons, while in our tests the electrons' masses of 12 semiconductors were 8% off HSE06's."}, "notes": ["A carrier's mass is the harmonic mean over directions.", "The distance to the next band is the least at one k-point, among the states within 0.1 eV of the edge.", "The remaining notes are on the crystal's structure and ground state.", "The gap of an oxide of Zn, Cd, In or tetravalent Sn in r²SCAN is often half the real one."], "values": {"electron_mass_mₑ": 0.31, "electron_masses_by_direction_mₑ": {"at 13° from the normal to the bc plane": 0.31, "across that direction": 0.3}, "electron_density_of_states_mass_mₑ": 0.3, "effective_density_of_conduction_states_at_300_K_per_cm3": 4.1e+18, "conduction_bottom_at": "Γ", "distance_to_the_next_conduction_band_eV": 2.0, "hole_mass_mₑ": 8.0, "hole_masses_by_direction_mₑ": {"at 9° from a": 6.4, "along b": 8.1, "at 9° from the normal to the ab plane": 10}, "hole_density_of_states_mass_mₑ": 17, "effective_density_of_valence_states_at_300_K_per_cm3": 1.8e+21, "valence_top_at": "Γ", "distance_to_the_next_valence_band_eV": 0.0}, "structure": {"cell": {"a": 5.54, "b": 5.706, "c": 9.772, "beta": 124.48}, "sites": [["Ca", "2a", 0, 0, 0], ["Cd", "4e", 0.2503, 0.0438, 0.74], ["Te", "2d", 0.5, 0, 0.5], ["O", "4e", 0.1608, 0.0771, 0.2785], ["O", "4e", 0.2587, 0.6724, 0.0468], ["O", "4e", 0.4196, 0.2222, 0.0822]], "relaxed_in": "r²SCAN", "starting_structure": "a calculated one from the Alexandria database"}, "ground_state": {"method": "r²SCAN", "program": "dft", "energy_above_hull_meV_per_atom": 3, "magnetic_order": "none"}, "run_times": {"this_property": ["r²SCAN single point with band energies, 6 runs (20 atoms, 36 k-points): from 5 s (bands at 67 k-points) to 38 s (bands at 320 k-points) on 16 vCPUs, summing to 2.1 min.", "BoltzTraP2, band interpolation and Boltzmann transport (20 atoms, 7 bands, 693 irreducible k-points): 26 s on 4 vCPUs (Intel Xeon).", "Together these used 36 vCPU-minutes."]}}